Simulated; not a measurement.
{"title": "Co-reactant's ligand exchange, on θ-TaN(0001), with a full layer of NH in the places of the next N: first Ta(NtBu)(NEt₂)₃ binds at N–H and loses NEt₂ as HNEt₂; and in this step NH₃ replaces the grafted group's NEt₂ with NH₂, releasing HNEt₂", "sort": "co-reactant's ligand exchange", "process": "Steps of this sort occur in a co-reactant's half-cycle of atomic layer deposition. These molecules and this surface are one of many combinations that were calculated for comparison, and need not be a working process.", "equation": "N–Ta(NtBu)(NEt₂)₂* + NH₃ → N–Ta(NtBu)(NH₂)(NEt₂)* + HNEt₂", "notation": "A star marks what is bound to the surface. The atoms before a grafted atom count the surface's hydrogens that its ligands have taken, and it may be bonded to more. NtBu is tert-butylimido and NEt₂ is diethylamido.", "surface": "θ-TaN(0001), with a full layer of NH in the places of the next N, carrying the product of N–H* + Ta(NtBu)(NEt₂)₃ → N–Ta(NtBu)(NEt₂)₂* + HNEt₂. Its Ta atom is bonded to one N of the face's own", "molecules": ["Ta(NtBu)(NEt₂)₃, (tert-butylimido)tris(diethylamido)tantalum (TBTDET)", "NH₃, ammonia", "HNEt₂, diethylamine"], "series": [{"series": "on several surfaces: first Ta(NtBu)(NEt₂)₃ binds at X–H and loses NEt₂ as HNEt₂; and in this step NH₃ replaces the grafted group's NEt₂ with NH₂, releasing HNEt₂", "what_changes": "the surface", "here": "θ-TaN(0001), with a full layer of NH in the places of the next N"}, {"series": "on θ-TaN(0001), with a full layer of NH in the places of the next N: first Ta(NtBu)L₃ binds at N–H and loses L as HL; and in this step NH₃ replaces the grafted group's L with NH₂, releasing HL", "what_changes": "the ligand L", "here": "NEt₂"}, {"series": "on θ-TaN(0001), with a full layer of NH in the places of the next N: first Ta(NtBu)(NEt₂)₃ binds at N–H and loses NEt₂ as HNEt₂; and in this step HY replaces the grafted group's NEt₂ with Y, releasing HNEt₂", "what_changes": "the molecule HY", "here": "NH₃"}, {"series": "on θ-TaN(0001), with a full layer of NH in the places of the next N: first Ta(NtBu)(NEt₂)₃ binds at N–H and loses NEt₂ as HNEt₂; and in this step NH₃ replaces the grafted group's NEt₂ with NH₂, releasing HNEt₂, with or without a helper, whose own adsorption counts in energies from the gas", "what_changes": "the helping molecule", "here": "none"}], "method": {"slab": "The slab was cut from the bulk crystal, with 7 atomic layers, and Ta outermost on both sides. The lowest 3 are held at the bulk's places. The cell has r²SCAN+rVV10's own lattice constants. θ-TaN has the structure of WC, and isn't the usual hexagonal phase, ε. Barrier films are mostly cubic or amorphous. The full, ordered layer is an idealised ending. For this record DFT relaxed all but the 36 held atoms of the slab's 152 (Ta₄₉C₁₂H₄₀N₅₁), in a periodic cell of 10.15 by 10.15 Å at 120° (0.89 nm²) that is 30 Å high.", "dft": "Plane-wave PAW DFT in our DFT code, with a cutoff of 510 eV (around which the plane waves fade out), a 3×3 mesh of k-points shifted from Γ by 0.5 and 0.5 of a step, Gaussian smearing of 0.2 eV and a dipole correction. Each gas is one molecule in a box, at the same cutoff. Structures were converged on r²SCAN+rVV10's own forces, to 0.03 eV/Å unless a doubt says otherwise, by our optimiser, in which a learned potential only chooses the next point. Each energy is then a single point with a search for lower electronic states, magnetic ones included. The values in rev-vdW-DF2 and RPBE are such single points on r²SCAN+rVV10's structures, and not those methods' own minima or saddles. RPBE has no dispersion term, so can put a state that dispersion binds, as it does a large adsorbed molecule, far too high.", "search": "Paths were searched with the potential PET-MAD (PET-MAD-S 1.6, learned from r²SCAN without spin), with D3(BJ) added. From 6 choices of reacting atoms it relaxed 342 poses with the bonds half made, tried to climb from 53 of them to saddles, and drove the bonds from 30 other starts, and found 69 paths, repeats included. The choices were of these sorts: at the grafted Ta, with the molecule's hydrogen going straight to the NEt₂; at the grafted Ta, with the molecule's proton passed on by an NH bonded to three Ta. A second learned potential made 153 further searches for saddles and relaxed 200 poses of the adsorbed gas. 7 of the lowest paths were then tried in DFT. A path, or another reaction altogether, may exist.", "zero_point_terms": "They are harmonic, from the vibrations of 20 atoms at and around the reacting bonds, with all the others held. Each is for r²SCAN+rVV10's own states, and needn't suit a method whose value is between others. None is given for a value whose free molecule isn't wholly among those atoms."}, "known_errors": ["This sort of step missed our check against measurements. Against 4 measured apparent activation energies, of silanes with silica's OH and of water with Al–CH₃, with zero-point terms added, r²SCAN+rVV10 was off by 0.27 eV on average (31% of their mean size), and too low in 2. On the same structures the error was 0.26 eV (30%) in HSE06-D3(BJ), 0.28 eV (33%) in rev-vdW-DF2, 0.48 eV (56%) in RPBE. Of 5 differences over 0.3 eV between those cases, r²SCAN+rVV10 had the right sign in 3, and was off by 0.45 eV (55%) on average. One reference was measured in supercritical CO₂, and one is our slope through two measured rates. No barrier of a metal precursor, or on a nitride, was checked. As a rough test of energies, one molecule's ligand exchanges in r²SCAN+rVV10 released this share of a whole cycle's measured heat, which includes the film's condensation: 72% for Al₂O₃.", "In 97 random steps of this kind, searched with one potential, a second search with twice the tries found a path more than 0.1 eV lower, or one with no barrier, in 16, where barriers averaged 0.9 eV. Three slower ones hadn't ended, and neither search can find a mechanism that wasn't among its routes.", "On our structures, mostly of non-metals, VASP's single points repeated 133 of r²SCAN+rVV10's barriers to 0.008 eV on average (1% of their mean size), and 159 reaction energies to 0.012 eV (1%). A finer k-mesh moved such values by under 0.01 eV on average (under 1%), and by 0.17 eV at most.", "Energies are electronic ones, extrapolated to no smearing, with no zero-point, thermal or entropy terms and no spin–orbit coupling. They hold for this slab and coverage, and the slab's size wasn't varied for this case."], "doubts": ["Some of these results are doubtful; see the notes after them."], "reacting_bonds": {"where_the_product's_search_began": "at the grafted Ta, with the molecule's proton passed on by an NH bonded to three Ta", "bonds_to_form": ["Ta108–N153", "H154–N102", "H103–N125"], "bonds_to_break": ["N153–H154", "N102–H103"], "bonds_free_to_break_or_stay": ["Ta108–N125"]}, "outcome": "No path for this step was found, so the barrier is unknown. One search ended thus: “The search hadn't ended after 70 DFT calculations.” The product is the lowest that a separate search with the potential found, relaxed by DFT.", "values": [{"quantity": "barrier", "definition": "No path was found.", "eV": null}, {"quantity": "adsorption energy", "definition": "The energy of the adsorbed complex less that of the reactants apart. It's negative where the gas binds, before it reacts. Only places near the reacting sites were searched.", "eV": {"r²SCAN+rVV10": -0.21, "rev-vdW-DF2": -0.12, "RPBE": 0.19}, "agreement": "The slab's 2 methods with dispersion agree on the sign, and span 0.09 eV, or 43% of r²SCAN+rVV10's value. RPBE, without dispersion, has the opposite sign to r²SCAN+rVV10.", "zero_point_term_to_add_eV": {"r²SCAN+rVV10": 0.05}}, {"quantity": "reaction energy"}], "notes": ["In rev-vdW-DF2 the atoms' moments differ much from r²SCAN+rVV10's in the surface before the step, the adsorbed complex and the surface after the step.", "In RPBE the atoms' moments differ much from r²SCAN+rVV10's in the surface before the step, the adsorbed complex and the surface after the step."], "states": {"about": "All of these are r²SCAN+rVV10's, unless a key names another method. An atom's number is its place in the cell, and a bonded neighbour is any atom within about 1.3 times the sum of the covalent radii, which at a saddle can be a mere contact. Energies count from the surface before the step, with any arriving gas far away. Stiff vibrations are the harmonic ones above 1300 cm⁻¹, of the atoms around the reacting bonds alone. Atoms' moments are Hirshfeld's. Where a molecule has no bound empty level, its LUMO is a state of its box. A d band's centre is taken from 10 eV below the Fermi level to 5 eV above. The dipole is the whole cell's, and is positive where its positive end is on top.", "in_order": [{"state": "the surface before the step", "is": "a minimum", "lengths_Å": {"H103–N125": 2.96, "N102–H103": 1.01, "Ta108–N125": 2.03}, "bonded_neighbours_Å": {"N102": "H103 1.01, Ta82 2.09, Ta83 2.09, Ta73 2.10", "H103": "N102 1.01", "Ta108": "N113 1.79, N85 2.01, N140 2.02, N125 2.03", "N125": "C126 1.46, C124 1.47, Ta108 2.03"}, "bader_charges_e": {"N102": -1.45, "H103": 0.36, "Ta108": 2.53, "N125": -1.23}, "moments_muB": {"cell": 0.07, "N102": 0.02, "H103": 0.0, "Ta108": 0.0, "N125": 0.0}, "work_function_eV": 2.97, "d_band_centres_from_the_fermi_level_eV": {"Ta108": 0.46}, "dipole_e_Å": 1.12}, {"state": "the arriving gas", "is": "a molecule of NH₃", "lengths_Å": {"N153–H154": 1.01}, "stiff_vibrations_per_cm": [1669, 1671, 3472, 3592, 3593], "bonded_neighbours_Å": {"N153": "H155 1.01, H154 1.01, H156 1.01", "H154": "N153 1.01"}, "bader_charges_e": {"N153": -1.05, "H154": 0.35}, "homo_lumo_gap_eV": {"r²SCAN+rVV10": 6.23}}, {"state": "the adsorbed complex", "is": "a minimum off the path, the lowest that was found with the gas whole, which may lie at another site", "energy_eV": -0.21, "lengths_Å": {"N153–H154": 1.01, "N153–H152": 2.53, "N153–H135": 2.62}, "bonded_neighbours_Å": {"H135": "C127 1.09", "H152": "C142 1.09", "N153": "H154 1.01, H155 1.01, H156 1.02", "H154": "N153 1.01"}, "bader_charges_e": {"H135": 0.03, "H152": 0.01, "N153": -1.07, "H154": 0.35, "sum over the atoms from the gas": 0.0}, "moments_muB": {"cell": -0.5, "H135": 0.0, "H152": 0.0, "N153": 0.0, "H154": 0.0}, "work_function_eV": 3.02, "dipole_e_Å": 1.09}, {"state": "the surface after the step", "is": "a minimum", "lengths_Å": {"Ta108–N153": 2.05, "H154–N102": 1.02, "N153–H154": 2.45}, "stiff_vibrations_per_cm": [1533, 3469, 3521, 3615], "bonded_neighbours_Å": {"N102": "H154 1.02, Ta73 2.11, Ta83 2.13, Ta82 2.16, Ta108 2.54", "Ta108": "N113 1.79, N153 2.05, N140 2.06, N85 2.10, N104 2.40, N102 2.54", "N153": "H155 1.01, H156 1.01, Ta108 2.05", "H154": "N102 1.02"}, "bader_charges_e": {"N102": -1.51, "Ta108": 2.61, "N153": -1.27, "H154": 0.37}, "moments_muB": {"cell": 0.51, "N102": 0.0, "Ta108": 0.01, "N153": 0.0, "H154": 0.0}, "work_function_eV": 3.72, "cell's_moment_by_method_muB": {"r²SCAN+rVV10": 0.5, "rev-vdW-DF2": 0.0, "RPBE": 0.0}, "dipole_e_Å": 0.75, "other_bonds_since_the_reactants": "N102–Ta108 and N104–Ta108 formed"}, {"state": "the leaving gas", "is": "a molecule of C₄H₁₁N", "lengths_Å": {"H103–N125": 1.02}, "bonded_neighbours_Å": {"H103": "N125 1.02", "N125": "H103 1.02, C126 1.45, C124 1.46"}, "bader_charges_e": {"H103": 0.33, "N125": -1.04}, "homo_lumo_gap_eV": {"r²SCAN+rVV10": 5.15}}]}, "structures": {"about": "Positions in Å of the reacting groups and the atoms that hold them, with the vacuum along +z. The slab is periodic in its plane, so two bonded atoms may be printed a cell apart. The minima and saddles are r²SCAN+rVV10's.", "the surface before the step": "Ta73 7.62 4.41 14.67; Ta82 5.08 2.91 14.62; Ta83 5.09 5.87 14.64; N85 8.46 5.87 15.96; N102 5.89 4.38 15.86; H103 5.75 4.35 16.86; N104 5.91 7.33 15.87; Ta108 8.47 5.94 17.97; N113 9.43 7.32 18.58; C123 5.12 8.19 19.22; C124 6.38 7.47 19.67; N125 6.70 6.25 18.91; C126 5.65 5.24 19.03; C127 5.15 4.97 20.44; H128 4.25 7.53 19.20; H129 5.24 8.61 18.22; H130 4.89 9.01 19.91; H131 6.29 7.23 20.74; H132 7.23 8.14 19.58; H133 6.04 4.29 18.64; H134 4.79 5.49 18.39; H135 5.99 4.80 21.13; H136 4.53 4.07 20.44; H137 4.55 5.79 20.83; N140 9.41 4.36 18.80", "the surface after the step": "Ta73 7.61 4.41 14.63; Ta82 5.07 2.93 14.63; Ta83 5.07 5.86 14.65; N85 8.44 5.86 15.87; N102 5.95 4.40 15.94; N104 5.95 7.30 15.94; Ta108 7.16 5.97 17.53; N113 7.83 7.29 18.55; N140 8.03 4.34 18.47; N153 5.36 5.76 18.48; H154 5.73 3.97 16.83; H155 5.16 6.17 19.37; H156 4.58 5.17 18.20"}, "notes_on_the_results": {"doubts": ["The single point of the surface before the step has a force of 0.08 eV/Å, where the run that made its structure had 0.01.", "The program warned of the electronic state or energy of the surface before the step (changed order, unconfirmed state).", "The program warned of the electronic state or energy of the adsorbed complex (unconfirmed state).", "The program warned of the electronic state or energy of the surface after the step (changed order, unconfirmed state)."]}, "run_times": ["search for the lowest product with the learned potential PET-MAD and D3(BJ), 2 runs (156 to 168 atoms): 543 to 1,272 s each on 16 vCPUs (AMD EPYC).", "first guesses at the step's saddles with the learned potential PET-MAD and D3(BJ), 3 runs (156 to 168 atoms): 443 to 547 s each on 16 vCPUs (Intel Xeon).", "relaxations with a learned potential, and not DFT, 4 runs (140 to 156 atoms): 44 to 71 s each on one shared H100.", "checks of the proposed structures with the learned potential PET-MAD and D3(BJ), 4 runs (156 to 168 atoms): 97 to 948 s each on 8 vCPUs (AMD EPYC, Intel Xeon).", "r²SCAN+rVV10 relaxation in our DFT code, with the learned potential PET-MAD choosing the steps (108 atoms): 159 s on 16 vCPUs (AMD EPYC).", "r²SCAN+rVV10 single point in our DFT code, with a search for lower electronic states (108 atoms): 7,406 s on 16 vCPUs (AMD EPYC).", "r²SCAN+rVV10 relaxation of a molecule in our DFT code, with the learned potential PET-MAD choosing the steps (60 atoms): 490 s on 16 vCPUs (AMD EPYC).", "r²SCAN+rVV10 single point of a molecule in our DFT code, with a search for lower electronic states (60 atoms): 112 s on 16 vCPUs (AMD EPYC).", "r²SCAN+rVV10 relaxation in our DFT code, with the learned potential PET-MAD choosing the steps, 17 runs (140 to 156 atoms): 3,169 to 14,215 s each on 32 vCPUs (AMD EPYC, Intel Xeon).", "r²SCAN+rVV10 single point in our DFT code, with a search for lower electronic states, 17 runs (140 to 156 atoms): 2,804 to 12,589 s each on 32 vCPUs (AMD EPYC, Intel Xeon).", "search for the step's paths with the learned potential PET-MAD and D3(BJ), 2 runs (156 atoms): 6,518 to 10,754 s each on 16 vCPUs (Intel Xeon).", "searches for saddles and their ends with a learned potential, and not DFT, 6 runs (156 atoms): 32 to 1,059 s each on one shared H100.", "turning groups about their bonds, with no energies, 2 runs: 6 to 10 s each on 4 vCPUs (AMD EPYC).", "r²SCAN+rVV10 relaxation of a molecule in our DFT code, with the learned potential PET-MAD choosing the steps, 3 runs (4 to 16 atoms): 14 to 44 s each on 8 vCPUs (AMD EPYC, Intel Xeon).", "r²SCAN+rVV10 single point of a molecule in our DFT code, with a search for lower electronic states, 3 runs (4 to 16 atoms): 14 to 48 s each on 8 vCPUs (AMD EPYC, Intel Xeon).", "r²SCAN+rVV10 search for saddles and their ends in our DFT code, with the learned potential PET-MAD choosing the steps, 2 runs (156 atoms): 54,123 to 57,342 s each on 32 vCPUs (AMD EPYC, Intel Xeon).", "rev-vdW-DF2 single point of a molecule in our DFT code, with a search for lower electronic states, 2 runs (4 to 16 atoms): 11 to 28 s each on 8 vCPUs (AMD EPYC).", "RPBE single point of a molecule in our DFT code, with a search for lower electronic states, 2 runs (4 to 16 atoms): 7 to 21 s each on 8 vCPUs (AMD EPYC).", "rev-vdW-DF2 single point in our DFT code, with a search for lower electronic states, 4 runs (140 to 156 atoms): 327 to 1,121 s each on 32 vCPUs (AMD EPYC, AMD EPYC 9755, Intel Xeon).", "RPBE single point in our DFT code, with a search for lower electronic states, 4 runs (140 to 156 atoms): 442 to 1,299 s each on 32 vCPUs (AMD EPYC, AMD EPYC 9755, Intel Xeon).", "r²SCAN+rVV10 force constants by finite differences in our DFT code, 4 runs (140 to 156 atoms): 6,036 to 18,191 s each on 32 vCPUs (AMD EPYC, AMD EPYC 9755, Intel Xeon).", "r²SCAN+rVV10 force constants by finite differences in our DFT code, 2 runs (4 to 16 atoms): 47 to 162 s each on 8 vCPUs (AMD EPYC)."]}